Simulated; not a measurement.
{"formula": "DySBr", "space_group": "Pmmn", "property": "relaxed structure and formation energy", "method": {"name": "r²SCAN+rVV10", "program": "our DFT code", "known_error": "On layered crystals in our tests, it missed measured formation enthalpies by 0.08 eV per atom and volumes by 1.9% on average. Its competing phases and elements may have used one too. Put on one zero, their energies agreed within 0.13 meV per atom in nine of ten, but about one magnetic run in fifty ended in another state."}, "notes": ["The hull is built from a list of measured and predicted phases of these elements, in the same method. Most of those were relaxed by a learned potential and then loosely by DFT, which in a few left the potential's cell as it was.", "Dy is calculated as trivalent, with its 4f electrons held in the core, so their moment and levels are left out. Its PAW file is pslibrary's, regenerated with an added f projector that was set by agreement with VASP.", "The gap in r²SCAN+rVV10 is usually too narrow, but the 4f levels that are left out, above all Pr's and Tb's, can really lie inside a wide gap, and make the real one narrower still."], "structure": {"origin_choice": 2, "cell": {"a": 4.049, "b": 5.351, "c": 7.995}, "sites": [["Dy", "2a", 0.25, 0.25, 0.1414], ["S", "2b", 0.25, 0.75, 0.0886], ["Br", "2b", 0.25, 0.75, 0.6163]], "relaxed_in": "r²SCAN+rVV10", "before_relaxation": {"source": "a calculated one from the Materials Project", "space_group": "Pmmn", "origin_choice": 2, "cell": {"a": 4.068, "b": 5.343, "c": 8.594}, "sites": [["Dy", "2a", 0.25, 0.25, 0.1338], ["S", "2b", 0.25, 0.75, 0.0796], ["Br", "2b", 0.25, 0.75, 0.6403]]}}, "values": {"formation_energy_eV_per_atom": -2.299, "energy_above_hull_meV_per_atom": 0, "band_gap_eV": 3.14, "gap_is_direct": true, "least_direct_gap_eV": 3.14, "density_g_per_cm3": 5.26, "volume_Å3_per_atom": 28.87, "magnetic_order_without_4f_moments": "none", "dimensions_of_bonding": 2, "is_polar": false, "nearest_neighbours_Å": {"Dy–S": 2.71, "Dy–Br": 2.8}, "neighbours": {"Dy": "4 S (2 at 2.71 and 2 at 2.74 Å) and 2 Br at 2.80 Å [DyS₄Br₂ octahedron, angles 84 to 96°]", "S": "4 Dy (2 at 2.71 and 2 at 2.74 Å)", "Br": "2 Dy at 2.80 Å (93° apart)"}, "lowest_mixture_of_other_formulas": [{"formula": "Dy2S3", "space_group": "Pnma", "share_of_atoms": 0.556, "formation_energy_eV_per_atom": -2.436, "structure_is_from": "the Materials Project"}, {"formula": "DyBr3", "space_group": "Cmcm", "share_of_atoms": 0.444, "formation_energy_eV_per_atom": -2.128, "structure_is_by_analogy": true}], "energy_above_that_mixture_meV_per_atom": 0}, "measured": ["Measured: density 5.24 g/cm³ (FeOCl type, X-ray density)."], "notes_on_the_results": {"notes": ["DFT reaches this structure both by itself and after a learned potential has taken the relaxation's first steps. No distortion of lower symmetry was looked for, except any that an order of spins or orbitals brings, so the crystal may be unstable against one.", "The strongest bonds, judged by their lengths, form layers, and the shortest contact between those is Br–Br at 3.84 Å.", "The formation energy is relative to hcp Dy (with weak ferromagnetic 5d moments in r²SCAN+rVV10; another order or stacking of that metal may lie slightly lower), orthorhombic S₈ and solid Br₂.", "Another structure of this formula, one built by analogy with a form of TbSBr, in space group P2_1/c, lies 4 meV per atom below the crystal, which counts as a tie, and its volume is about 12% smaller.", "Formation energies here have false steps from one lanthanide to the next. The energy above the hull mostly cancels these steps. These calculations overstate the lanthanides' contraction. In our r²SCAN tests against measured cells, insulators' volumes were typically 2% too large with Pr or Nd and 1 to 2% too small with Dy to Tm, against 0.5% too large with Y, La or Lu.", "No moments survive from a start with parallel spins.", "The band gap is direct, at Γ."]}, "run_times": {"relaxation_and_ground_state": ["The learned potential PET-OMat, first guess at the structure, which DFT may not use (6 atoms): 8 s on 4 vCPUs (Intel Xeon).", "Our DFT code, r²SCAN+rVV10 single point, 2 runs (6 atoms, 48 k-points, spin-polarised): 8 to 10 s each on 4 vCPUs (AMD EPYC).", "Our DFT code, r²SCAN+rVV10 relaxation, 4 runs (6 atoms): from 5 s (48 k-points, 2 steps) to 12 s (48 k-points, 8 steps) on 4 vCPUs, summing to 35 s.", "Our DFT code, r²SCAN+rVV10 relaxation (6 atoms, 240 k-points, 3 steps): 8 s on 16 vCPUs (AMD EPYC).", "Our DFT code, r²SCAN+rVV10 single point with band energies, 2 runs (6 atoms, 48 k-points): 7 s (bands at 4 k-points) and 8 s (bands at 84 k-points) on 4 vCPUs (AMD EPYC).", "Together these used 7.2 vCPU-minutes."]}}